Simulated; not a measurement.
{"molecule": "SiCl2(OMe2)", "what": "The cross section and rate for the ionisation of dichloro(dimethyl ether)silicon by electrons, with its polarisability, in the gas", "formula": "C2H6Cl2OSi", "ligands": {"OMe2": "dimethyl ether"}, "about": "Each species is calculated as one molecule in vacuum, in its lowest form found. Molecules are chosen to fill series, and some have never been made.", "series": ["The ions of MCl2(OMe2), in the gas", "The ions of SiCl2L (L neutral), in the gas"], "method": {"structure": "The lowest form found of the neutral, a singlet, from starts that the learned potential OrbMol-v2 proposed. It was relaxed in ωB97X-D3(BJ), in PySCF.", "cross_section": "The binary-encounter-Bethe (BEB) model of Kim and Rudd (Phys. Rev. A 50, 3954), a formula with no fitted constant, on the binding and kinetic energies of Hartree–Fock orbitals from PySCF 2.15.1. Those are in def2-TZVP. The level with the largest share (94%) of the orbital that ωB97X-D3(BJ)'s ion lacks is moved to ωB97M-V's vertical ionisation energy, as is any that lies above that, and the others keep Hartree–Fock's energies, which are often too deep. The rates depend strongly on those levels, so they're rougher than the peak. It's the total over all the ions that a collision gives, but leaves out excitation followed by autoionisation. Orbitals of like energies are listed together. Atoms beyond Ne have that basis uncontracted, and SBKJC core potentials, after Huo and Kim (Chem. Phys. Lett. 319, 576). Ionisation from those cores is left out.", "on_G₀W₀'s_levels": "The same sum, on ωB97X-D3(BJ)'s orbitals in that basis, with their binding energies from PySCF's G₀W₀ (density-fitted, by analytic continuation), and with no level moved. Each estimates a band of the photoelectron spectrum, without spin–orbit coupling, though beyond about 20 eV a real band often breaks up into satellites. Levels that DFT puts deeper than 40 eV only keep DFT's energies, and are marked so. A level's make-up is Löwdin's, in the free atoms' orbitals.", "dipole_and_polarisability": "ωB97M-V without its VV10 term, in PySCF, with all electrons in x2c-TZVPPall and diffuse functions. The polarisability is the electronic part alone, from the dipole in small static fields."}, "checks_against_measurements": ["On 13 measured peak cross sections of main-group molecules (etchants, CO2 and halides of Si, Ga, Ge and Sn), BEB on Hartree–Fock's levels is off by a mean of 1.54 Å² (20.6%), and it misses the limits that were set beforehand (20% in values, 50% in their differences, and 85% of those with the right sign). Its mean signed error is -9.8%, and its largest is 3.71 Å². Its differences between related molecules are 38% off, and 10 of the 11 that are clearly not zero have the right sign. On those 13, BEB on G₀W₀'s levels is off by 22.7%, and misses the limits too. On 7 more (alcohols, oxides of nitrogen and C2H2), which are too few to judge, the two are off by 12.5% and 20.6%, or 16.1% and 19.5% with a rough value for SiMe4.", "The rates, and the cross sections away from the peak, aren't checked.", "On 240 measured photoelectron bands up to 20 eV, of 50 small closed-shell molecules with no metal (matched in order), G₀W₀ is off by a mean of 0.24 eV (1.6%) and at most 1.0 eV, which passes the limit of 3% that was set beforehand. On 58 measured first bands of closed shells, many with heavy atoms, G₀W₀ is off by a mean of 0.15 eV (1.3%) and at most 0.5 eV, which passes the limit of 3% that was set beforehand. Radicals' aren't checked.", "On 16 measured polarisabilities (of hydrides, halides, three metallocenes and OsO4), ωB97M-V is off by a mean of 0.31 Å³ (3.6%), which passes the limit of 6% that was set beforehand, as do its trends. It had no case like this one, so this counts as unchecked."], "vertical_ionisation_energy_eV": {"ωB97M-V": 8.63, "PBE0-D3(BJ)": 8.45, "r²SCAN-D4": 8.33, "B2GP-PLYP-D3(BJ)": 8.5, "CCSD(T)": 8.63}, "Hartree–Fock_orbitals_[binding_eV,kinetic_eV,electrons]": [[8.7, 18.1, 2, "moved to the ionisation energy"], [11.5, 24.5, 2], [12.0, 24.0, 2], [12.5, 24.8, 2], [13.0, 21.0, 2], [13.6, 36.2, 2], [14.2, 35.1, 2], [15.3, 38.0, 2], [15.8, 33.4, 2], [16.5, 28.4, 2], [17.0, 20.5, 2], [19.0, 43.9, 2], [19.6, 38.3, 2], [20.5, 36.3, 2], [25.6, 41.7, 2], [27.9, 40.5, 2], [28.7, 14.9, 2], [29.5, 13.5, 2], [39.6, 68.3, 2], [307.9, 436.0, 4], [562.0, 794.4, 2]], "BEB_cross_section_Å²": {"10 eV": 0.361, "12 eV": 0.917, "15 eV": 2.67, "20 eV": 6.2, "30 eV": 11.4, "50 eV": 15.6, "70 eV": 16.4, "100 eV": 15.8, "200 eV": 12.4, "500 eV": 7.19, "1000 eV": 4.33}, "its_peak": {"eV": 72, "Å²": 16.4}, "BEB_rate_coefficient_for_Maxwellian_electrons_m³_per_s": {"kT = 2 eV": {"value": 5.5e-16, "with_the_methods'_highest_and_lowest_ionisation_energies": [5.5e-16, 6.4e-16]}, "kT = 3 eV": {"value": 3.9e-15, "with_the_methods'_highest_and_lowest_ionisation_energies": [3.9e-15, 4.3e-15]}, "kT = 5 eV": {"value": 2.3e-14, "with_the_methods'_highest_and_lowest_ionisation_energies": [2.3e-14, 2.5e-14]}, "kT = 10 eV": {"value": 1.2e-13, "with_the_methods'_highest_and_lowest_ionisation_energies": [1.2e-13, 1.2e-13]}}, "on_G₀W₀'s_levels": {"G₀W₀_levels_[binding_eV,kinetic_eV,electrons,make-up]": [[8.7, 19.6, 2, "34% Si 3s, 31% Si 3p"], [10.9, 24.8, 2, "99% Cl 3p"], [11.3, 25.2, 2, "96% Cl 3p"], [11.6, 27.8, 2, "83% Cl 3p"], [12.1, 24.8, 2, "78% Cl 3p"], [12.3, 42.6, 2, "38% O 2p, 31% Cl 3p"], [13.2, 26.1, 2, "67% Cl 3p"], [14.2, 39.2, 2, "27% O 2p, 24% C 2p"], [15.0, 33.5, 2, "54% C 2p, 35% H 1s"], [15.6, 29.0, 2, "59% C 2p, 36% H 1s"], [15.8, 20.4, 2, "36% Cl 3p, 23% Si 3s"], [17.8, 35.6, 2, "43% C 2p, 33% O 2p"], [17.8, 44.9, 2, "39% C 2p, 37% O 2p"], [18.6, 34.8, 2, "37% O 2p, 26% C 2p"], [22.9, 42.9, 2, "34% C 2s, 33% H 1s"], [24.1, 15.4, 2, "87% Cl 3s"], [24.8, 13.6, 2, "78% Cl 3s"], [24.8, 41.7, 2, "45% C 2s, 27% H 1s"], [33.8, 68.5, 2, "62% O 2s"], [281.8, 435.5, 4, "99% C 1s", "DFT's"], [525.5, 793.8, 2, "100% O 1s", "DFT's"]], "BEB_cross_section_Å²": {"10 eV": 0.321, "12 eV": 1.06, "15 eV": 3.29, "20 eV": 7.4, "30 eV": 13.2, "50 eV": 17.7, "70 eV": 18.4, "100 eV": 17.6, "200 eV": 13.7, "500 eV": 7.87, "1000 eV": 4.73}, "its_peak": {"eV": 69, "Å²": 18.4}, "BEB_rate_coefficient_for_Maxwellian_electrons_m³_per_s": {"kT = 2 eV": 6.2e-16, "kT = 3 eV": 4.5e-15, "kT = 5 eV": 2.7e-14, "kT = 10 eV": 1.4e-13}, "agreement": "Its first level, at 8.70 eV, is 1% above ωB97M-V's vertical ionisation energy. Its peak is 12% above that on Hartree–Fock's levels, and its rate at kT = 3 eV is 17% above theirs."}, "in_ωB97M-V": {"dipole_moment_D": 5.34, "mean_polarisability_Å³": 13.6}, "atoms_in_ωB97X-D3(BJ)_Å": "Si 0.000 0.000 0.000; Cl 1.807 0.415 1.022; Cl -1.375 0.187 1.621; C -0.857 -2.711 -0.379; O 0.174 -1.983 0.309; C 0.464 -2.541 1.605; H -1.782 -2.676 0.201; H -0.999 -2.227 -1.344; H -0.525 -3.741 -0.516; H -0.438 -2.528 2.218; H 1.234 -1.920 2.053; H 0.827 -3.560 1.462", "run_times": ["ωB97X-D3(BJ) relaxations of a neutral species, with its vibrations, and its single points in four functionals and with spin–orbit coupling, and its ions at that structure, its Hartree–Fock orbitals and its dipole in small fields, in PySCF (12 atoms): 468 s on 8 vCPUs (AMD EPYC).", "ωB97X-D3(BJ) single points of a neutral and its cation, with the neutral's Hartree–Fock orbitals and G0W0 levels, in PySCF (12 atoms): 97 s on 4 vCPUs (Intel Xeon)."]}